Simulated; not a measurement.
{"formula": "MgMn6As4", "space_group": "P-6m2", "property": "Bader charges", "method": {"name": "r²SCAN, with Bader's analysis of the density", "program": "our DFT code", "known_error": "In our tests on over 100 crystals, our DFT code's and VASP's mean charges of an element differed by 0.01 e in the median, and by about 0.3 e at most, in perchlorates, where our DFT code's match a calculation with all the electrons."}, "notes": ["Sites are numbered by element in the order of the structure's list, and are given only where an element's atoms differ by 0.05 e or more.", "A range is over the atoms of one site, which the magnetic order or its distortion makes unlike.", "A Bader charge is not an oxidation state: in a salt it's usually smaller, and in an alloy it also counts how the atoms share the space.", "Our own script averages the atoms' charges, and gives any maximum of the density on a bond between two like atoms of a non-metal or metalloid to those atoms.", "Electrons between the atoms, as in an electride, count as an atom's unless the density has a maximum there.", "The remaining notes are on the crystal's structure and ground state.", "A non-collinear magnetic order, of which none was calculated, may be lower.", "r²SCAN can give a metal moments that are too large, or that the real one lacks, and can choose the wrong order.", "r²SCAN's large moments on Mn made several metals' volumes over 5% too large in our tests."], "caution": "The crystal's structure or ground state is in some doubt; see the notes after the results.", "structure": {"cell": {"a": 7.503, "c": 3.709}, "sites": [["Mg", "1a", 0, 0, 0], ["Mn", "3j", 0.5389, 0.4611, 0], ["Mn", "3k", 0.2007, 0.7993, 0.5], ["As", "1c", "1/3", "2/3", 0], ["As", "3k", 0.8258, 0.1742, 0.5]], "relaxed_in": "r²SCAN", "starting_structure": "a calculated one from the Alexandria database"}, "values": {"mean_charges_e": {"Mg": 1.62, "Mn": 0.68, "As": -1.43}, "charges_of_unlike_sites_e": {"Mn1": 0.77, "Mn2": 0.6, "As1": -1.44, "As2": {"from": -1.45, "to": -1.36}}, "mean_basin_volumes_Å3": {"Mg": 6.7, "Mn": 12.9, "As": 24.2}}, "ground_state": {"method": "r²SCAN", "program": "our DFT code", "energy_above_hull_meV_per_atom": 61, "magnetic_order": "ferrimagnetic", "kind_of_order_is_decided_in_this_method": false}, "notes_on_the_results": {"notes": ["The remaining notes are on the crystal's structure and ground state.", "The magnetic order is undecided, since the lowest states are too close to rank with confidence.", "In its magnetic order, a distortion strains the crystal by up to 0.3% and shifts atoms by up to 0.10 Å, which is averaged out in the structure that is given."]}, "run_times": {"this_property": ["Our DFT code, r²SCAN single point with Bader charges (11 atoms, 672 k-points, spin-polarised): 1.9 min on 16 vCPUs (AMD EPYC)."]}}